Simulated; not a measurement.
{"step": "NbH(Cp)* → Nb(Cp)* + H*", "abbreviations": {"Cp": "cyclopentadienyl, C5H5"}, "face": "NbSi₂(10-12)", "about": "Part of a network of reactions for the thermal atomic layer deposition of NbSi2 on itself. The slab was cut from the crystal at rev-vdW-DF2's lattice (a = 4.810, c = 6.607 Å), and is 7.6 Å thick, with its lowest 52% of atoms held and Si outermost. In rev-vdW-DF2 it had the lowest surface energy, by only 1 to 3%, of 24 endings of 6 low-index faces that aren't polar, each in its smallest cell, at chemical potentials midway between those of the film's equilibria with its two neighbouring solids. In rev-vdW-DF2's tests of this slab with Cl, CO and an adatom, a finer k-mesh than the energies' moved an energy of adsorption by up to 0.006 eV (0.5%), a wider cell (where the site was the same) by 0.01 eV (1.0%), and more held layers by 0.03 eV (2.5%), where the percentages are of those energies' mean size.", "method": "Plane-wave PAW DFT in our DFT code. rev-vdW-DF2 made the structures and vibrations, from starts that learned potentials proposed, and r²SCAN+rVV10, optB88-vdW and RPBE are single points on those structures. optB88-vdW is close kin to rev-vdW-DF2, so their agreement shows little, and RPBE has no dispersion, so it binds large fragments too weakly. A star marks what is adsorbed. Each fragment is alone in its cell on a clean face, where a film that grows is crowded and rough. Energies are electronic, with no zero-point energy unless they say so. The slab is Nb27Si60, with its lowest 45 atoms held, in a cell of 1.53 nm² by 25 Å, with a dipole correction. Its k-mesh is 2×2 shifted for structures and 3×3 shifted for energies, which are extrapolated from a Gaussian smearing of 0.2 eV. Each energy had a search for lower electronic states. rev-vdW-DF2's also tested for a magnet, and the other methods have spin only where it found one. Wavenumbers are with the slab held still, so by the reduced mass the stretch of a bond to one of its atoms is too low, by up to about half where that atom is much the lighter. Reactants and products are each at their lowest found, and apart, from runs that aren't among those timed here. Atoms count as bonded within 1.22 times the sum of their covalent radii plus 0.1 Å, and hollows of different stacking aren't told apart.", "search": "The learned potential PET-MAD began 18 scans and 40 guesses with the bonds half made, and refined the lowest, which it also tried at 24 other places. Another learned potential climbed from 32 copies of the lowest tops. DFT tried 4 of the lowest paths, and a lower one may exist. Moves between sites and conformers are taken to be faster than the step. One calculator jumped between all these structures, which is the likely cause of any warning on its trajectory's energy.", "known_errors": ["Against 15 barriers of small molecules on Ru, Rh, Ir and NiAl, derived from measurements (three are those of functionals that match molecular beams, one of them RPBE), the mean absolute error was 0.41 eV (46% of the mean size) in rev-vdW-DF2, 0.50 (55%) in r²SCAN+rVV10, 0.35 (39%) in optB88-vdW and 0.16 (18%) in RPBE. On average rev-vdW-DF2 put the 7 from the gas 0.56 eV (77%) too low, the 5 splittings on the surface 0.29 eV (31%) too low and the 3 recombinations 0.28 eV (22%) too high. In rev-vdW-DF2, 29 differences between them of over 0.2 eV (0.87 on average) were 58% off, and 86% had the right sign. So rev-vdW-DF2 missed our pass mark (0.2 eV and 25%, with differences under 50% off and 85% right in sign). RPBE met it. Trends between faces are barely tested. No measured case had a halogen, a precursor or a large ligand, or was on Mo or a silicide.", "In all 26 whole reactions that were checked against tabulated enthalpies (of metal halides, carbonyls and RuO₄), all four methods put the way from the gaseous precursor to the film too far uphill, by a mean 1.6 to 1.9 eV a molecule (47% to 57% of the mean size). Their spread doesn't show this error, and how it's shared among the steps is unknown.", "A random 162 steps were searched again on PET-MAD alone, about three times as hard and from another seed. In rev-vdW-DF2 its top was over 0.1 eV lower (about 14% of a typical barrier) in 24, and that much higher in 11. Only 10 of the lower ones were converged saddles that lead to the products, and those were at most 0.5 eV lower.", "As a test of the program alone, VASP made r²SCAN+rVV10 single points on the same structures for 1099 steps of smaller fragments without spin. Its barriers differed from our DFT code's by a mean 0.004 eV (0.6% of their mean size), and by at most 0.03."], "outcome": "The top is a saddle that was converged on DFT's forces, with a negative curvature along its mode. DFT relaxations from its two sides gave the structures before and after it. Those could stop at 0.05 eV/Å, so either may be a shelf and no true minimum.", "top_above_the_reactants_eV": {"rev-vdW-DF2": 0.54, "r²SCAN+rVV10": 0.59, "optB88-vdW": 0.56, "RPBE": 0.51, "range": "0.08 eV, 15% of their mean size (0.05 eV without RPBE)"}, "reaction_energy_eV": {"rev-vdW-DF2": -0.06, "r²SCAN+rVV10": -0.1, "optB88-vdW": -0.03, "RPBE": -0.1, "range": "0.07 eV, of values near zero (0.07 eV without RPBE)", "signs": "too near zero to tell"}, "rates": {"about": "By transition-state theory, at kT/h over the highest in free energy of the top and the two sides, with no tunnelling, diffusion or count of equivalent paths. Where two fragments meet, a constant is per site, and is to be multiplied by both coverages. The adsorbate's atoms vibrate harmonically on a rigid slab, with imaginary modes and those under 50 cm⁻¹ raised to that, which understates the entropy of what is loosely bound.", "°C": [200, 300, 400], "forward": {"rev-vdW-DF2_zero_point_change_to_the_top_eV": -0.07, "rev-vdW-DF2_prefactor_over_the_top_at_300_°C_per_s": "1.5e+13", "log10_rate_constant_per_s": {"rev-vdW-DF2": [8.1, 9.1, 9.7], "r²SCAN+rVV10": [7.6, 8.6, 9.3], "optB88-vdW": [7.9, 8.8, 9.5], "RPBE": [8.4, 9.3, 9.9], "range": [0.8, 0.7, 0.6], "range_without_RPBE": [0.5, 0.5, 0.4]}}, "backward": {"rev-vdW-DF2_zero_point_change_to_the_top_eV": -0.05, "rev-vdW-DF2_prefactor_over_the_top_at_300_°C_per_s": "8.6e+12", "log10_rate_constant_per_s": {"rev-vdW-DF2": [7.0, 8.1, 8.8], "r²SCAN+rVV10": [6.1, 7.3, 8.2], "optB88-vdW": [7.0, 8.1, 8.9], "RPBE": [6.9, 8.0, 8.8], "range": [0.9, 0.8, 0.7], "range_without_RPBE": [0.9, 0.8, 0.7]}}}, "in_rev-vdW-DF2": {"apart": {"NbH(Cp)*": "Nb to 2 Nb and 4 Si; H to 1 Nb", "Nb(Cp)*": "Nb to 2 Nb and 5 Si", "H*": "H to 1 Nb and 1 Si"}, "along_the_path": {"before": {"eV_against_the_top_on_the_structures_mesh": -0.52, "parting_Nb1–H12_Å": 1.86, "bonded": "Nb to 2 Nb and 4 Si; H to 1 Nb"}, "top": {"eV_against_the_top_on_the_structures_mesh": 0.0, "parting_Nb1–H12_Å": 2.56, "bonded": "Nb to 2 Nb and 5 Si; H to 1 Nb and 1 Si"}, "after": {"eV_against_the_top_on_the_structures_mesh": -0.15, "parting_Nb1–H12_Å": 3.31, "bonded": "Nb to 2 Nb and 5 Si; H to 1 Nb and 1 Si"}}, "at_the_top": {"bonds_to_the_slab_Å": {"Nb1–Si(s)": [2.61, 2.64, 2.66, 2.72, 2.73], "Nb1–Nb(s)": [3.26, 3.33], "H12–Si(s)": [1.7], "H12–Nb(s)": [1.98]}, "own_bonds_Å": {"Nb1–C2": 2.41, "Nb1–C4": 2.4, "C2–C4": 1.43, "Nb1–C6": 2.4, "C4–C6": 1.43, "Nb1–C8": 2.43, "C6–C8": 1.43, "Nb1–C10": 2.43, "C2–C10": 1.42, "C8–C10": 1.42}, "bader_charge_e": 0.16, "bader_charges_e": {"Nb1": 1.1, "C2": -0.15, "C4": -0.14, "C6": -0.15, "C8": -0.14, "C10": -0.13}, "work_function_eV": {"clean": 4.98, "with_it": 4.38}, "d_band_centre_of_the_bonded_atoms_when_clean_eV": 0.64, "largest_move_of_a_slab_atom_Å": 0.35, "wavenumbers_cm-1": "471i 39 56 63 139 148 178 317 329 334 589 590 783 792 795 819 823 872 879 991 998 1000 1045 1051 1105 1179 1245 1341 1350 1409 1414 3131 3135 3145 3150 3158", "structure_Å": "Nb1 0.00 0.00 1.01; C2 0.52 0.90 3.18; H3 0.84 1.93 3.28; C4 1.36 -0.23 2.97; H5 2.45 -0.23 2.92; C6 0.53 -1.39 2.90; H7 0.88 -2.42 2.77; C8 -0.82 -0.97 3.08; H9 -1.70 -1.62 3.07; C10 -0.83 0.44 3.25; H11 -1.71 1.05 3.41; H12 -0.64 2.47 0.84; Si(s) -0.21 0.23 -1.58; Nb(s) 0.53 2.79 -0.72; Nb(s) -2.67 -0.76 -0.71; Si(s) 1.66 -1.41 -0.62; Si(s) 2.24 0.95 -0.03; Si(s) -0.78 -2.39 -0.04; Si(s) -1.88 1.63 0.05"}}, "run_times": ["a search for a fragment's poses with the learned potential PET-MAD (99 atoms): 1,203 s on 16 vCPUs (Intel Xeon).", "a search for a step's saddles with the learned potential PET-MAD (99 atoms): 703 s on 16 vCPUs (AMD EPYC).", "rev-vdW-DF2 search for a saddle and its ends in our DFT code, with the learned potential PET-MAD choosing the steps, 2 runs (99 atoms): 1,017 to 1,701 s each on 16 vCPUs (Intel Xeon).", "rev-vdW-DF2 relaxation of a slab in our DFT code (87 atoms): 33 s on 16 vCPUs (AMD EPYC).", "rev-vdW-DF2 single point on a slab in our DFT code, with a search for lower electronic states, 3 runs (87 to 99 atoms): 16 to 645 s each on 16 vCPUs (AMD EPYC, Intel Xeon).", "r²SCAN+rVV10 single point on a slab in our DFT code, with a search for lower electronic states, 2 runs (87 to 99 atoms): 89 to 210 s each on 16 vCPUs (AMD EPYC, Intel Xeon).", "optB88-vdW single point on a slab in our DFT code, with a search for lower electronic states, 2 runs (87 to 99 atoms): 48 to 77 s each on 16 vCPUs (AMD EPYC, Intel Xeon).", "RPBE single point on a slab in our DFT code, with a search for lower electronic states, 2 runs (87 to 99 atoms): 24 to 74 s each on 16 vCPUs (AMD EPYC, Intel Xeon).", "searches for saddles and their ends with a learned potential, and not DFT (99 atoms): 26 s on one shared H100.", "rev-vdW-DF2 force constants of an adsorbate by finite differences in our DFT code, 2 runs (99 atoms): 830 to 925 s each on 16 vCPUs (Intel Xeon)."]}